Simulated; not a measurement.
{"formula": "AgAlGe2O6", "space_group": "C2/c", "property": "point defect", "of": {"defect": "Mn on Al's site"}, "method": {"name": "r²SCAN supercell at one k-point, searched from several starting structures in PBEsol, relaxed in VASP, given its energies by single points in our DFT code, corrected for its size, and set against HSE06's band edges", "program": "VASP 6.6.1 for the supercells' structures, with our DFT code for their energies, our DFT code for the band edges and the permittivity, and pydefect 0.10.1 for the correction", "known_error": "Twenty-nine levels of Ti to Cu, nearly all in tetrahedral semiconductors, were 0.2 eV from measured ones on average, but both in gaps of over 3.5 eV were 0.8 too high; formation energies were 0.5 eV off for Schottky and Frenkel pairs, nearly all in halides, and a like calculation of neutral oxygen vacancies was 0.8 eV off. All those tests but the oxygen vacancies' had VASP's energies for the supercells, and not our DFT code's. The cells weren't relaxed again in our DFT code, which would usually change the energies only slightly. A capture's relaxation and emission peak are more sensitive to that."}, "notes": ["Charges from +4 to −2 were calculated, in a supercell of 80 atoms whose images lie 10.2 Å apart. There, at one mean-value k-point, away from Γ, VASP relaxed 42 defect structures with PBEsol, and then, with r²SCAN, the best at each charge that the defect held. A relaxation stops, often at its first step in the second functional, once it is predicted to gain under 4 meV more in the first or 8 meV in the second, and that gain is counted. One that runs out of steps may have up to 50 meV left. The size correction (after Kumagai and Oba) uses a static permittivity of 6.1 to 8.9 by axis.", "The remaining notes are on the crystal's structure and ground state.", "r²SCAN puts Cu's and Ag's filled d levels too high, so such a compound's gap is typically 0.8 to 1.5 eV too narrow, and can close."], "caution": "Some of these results are doubtful; see the notes after them.", "values": {"host_band_gap_eV": 3.24, "stable_charges": [1, 0, -1], "further_charges_may_be_stable": true, "transition_levels": [{"charges": "+1/0", "above_valence_band_eV": 0.74, "below_conduction_band_eV": 2.5}, {"charges": "0/-1", "above_valence_band_eV": 2.04, "below_conduction_band_eV": 1.2}], "formation_energy_with_fermi_level_at_valence_band_top_eV": {"+2": 1.69, "+1": 0.73, "0": 1.47, "-1": 3.52}, "formation_energy_with_fermi_level_in_mid_gap_eV": 1.47, "growth_for_these_energies": {"chemical_potentials_from_elements_at_0_K_eV": {"Mn": -4.39, "Al": -7.09}, "in_equilibrium_with": ["the phases into which the crystal would decompose, in its place", "elemental Ag", "solid GeO₂ from the Materials Project", "solid AgAlO₂ from the Materials Project", "solid MnO₂ from the Materials Project", "solid Al₂GeO₅ (structure by analogy)"]}, "unpaired_electrons": {"+1": 3, "0": 4, "-1": 5}, "capture_of_a_carrier": {"charge_before": -1, "captures": "hole", "zero_phonon_line_eV": 2.04, "relaxation_energy_eV": null, "mean_phonon_energy_meV": null, "huang_rhys_factor": null, "classical_barrier_to_nonradiative_capture_eV": null, "emission_peak_if_radiative_eV": null, "emission_width_at_300_K_eV": null}}, "structure": {"cell": {"a": 9.997, "b": 10.932, "c": 5.432, "beta": 112.04}, "sites": [["Ag", "4e", 0, 0.0978, 0.25], ["Al", "4e", 0, 0.7855, 0.25], ["Ge", "8f", 0.1907, 0.417, 0.1875], ["O", "8f", 0.0928, 0.2894, 0.045], ["O", "8f", 0.1233, 0.1125, 0.6932], ["O", "8f", 0.1537, 0.4577, 0.4688]], "relaxed_in": "r²SCAN", "starting_structure": "a calculated one from the Alexandria database"}, "ground_state": {"method": "r²SCAN", "program": "our DFT code", "energy_above_hull_meV_per_atom": 75, "magnetic_order": "none"}, "notes_on_the_results": {"notes": ["Aligned by the mean electrostatic potential, HSE06's valence-band top lies 0.90 eV below r²SCAN's, and its conduction-band bottom 0.40 eV above r²SCAN's, whose gap is 1.94 eV with the supercell's settings. Unless it is said below, a deep level stays put while those edges move, so its depth changes by that edge's shift.", "The formation energies and levels are from single points in our DFT code with r²SCAN, at the same k-point, on the structures that VASP relaxed: the perfect cell's and the defect's at charges of +4, +2, +1, 0, −1 and −2. The elements' energies are our DFT code's too, as the chemical potentials are. The structures, the spins, the orbitals that decide which states count and the relaxation that follows a capture are VASP's. So are r²SCAN's own gap and band edges above, and the energy by which the perfect crystal traps a carrier, which therefore compares only roughly with the energies here.", "At a charge of +1, with three unpaired electrons and 88% of the atoms' spin on one Mn, it has 4 O at 1.76 to 1.82 Å, where Al had 4 O at 1.73 to 1.77 Å. At a charge of 0, with four unpaired electrons and 93% of the atoms' spin on one Mn, it has 4 O at 1.81 to 1.92 Å, where Al had 4 O at 1.73 to 1.77 Å. At a charge of −1, with five unpaired electrons and 95% of the atoms' spin on one Mn, it has 4 O at 1.94 to 2.06 Å, where Al had 4 O at 1.73 to 1.77 Å.", "By these energies the crystal can't form from O₂ at 1000 K and 1 bar (−1.10 eV for O), so, of the growths that its competing phases allow, the one that needs the least of that gas is taken, whether or not it is the best. These energies put the crystal 75 meV per atom above its competing phases of other formulas, so it is taken as level with them, which narrows the chemical potentials' range or fixes them.", "At a charge of −1 the defect can capture a hole from the valence-band top, which frees 2.04 eV. The energy that the atoms then give to phonons is uncertain, since before they move the captured carrier may lie partly in a band, so it isn't given, and nor is what follows from it. Any error in HSE06's gap passes into these energies. Transitions within Mn's own d or f shells weren't calculated. The hole is taken from its band's edge, though by this method it first traps itself in this crystal, by 0.72 eV, which would lower the zero-phonon line by as much.", "At a charge of +2 at least one starting structure didn't settle, or rearranged the whole cell, and is left out. Where Mn has a partly filled d or f shell, its levels are less sure, since r²SCAN misplaces such a shell. At a charge of +4 a state with four unpaired electrons lay lowest in PBEsol, but had some of its charge in a band. So the one that was kept, with no unpaired electrons, may be an excited state, and that charge more stable than it seems. At a charge of +2 a state with four unpaired electrons lay lowest in PBEsol, but had some of its charge in a band. So the one that was kept, with no unpaired electrons, may be an excited state, and that charge more stable than it seems.", "With the Fermi level at the valence-band top, the formation energy is 11.79 eV at a charge of −2. By these runs that charge is never stable, and in a larger cell the defect may not keep it.", "No growth is in equilibrium with so unstable a crystal. Its own atoms' chemical potentials are on average 0.07 eV higher than those that are used, and one element's may be many times that, which would shift the formation energies, but not the levels.", "At a charge of +2, where it isn't stable, the last carriers may be the band's own, which only so small a cell holds near the defect. The level (+1/0) lies inside r²SCAN's own valence band, and would leave the gap if it moved with that edge to HSE06's. By this method, the last hole at a charge of +1 is bound hardly more deeply, if at all, than one that traps itself in the perfect crystal, which gains 0.72 eV with its self-interaction avoided. So it may belong or pass to the host, and that charge may not be stable. Only the nearest neighbours are listed, so longer bonds may be left out. HSE06 often makes so wide a gap too narrow, by a few tenths of an eV or, in the widest, by over 2 eV, so levels may lie further from one edge or both than is given, and one just inside the true gap may be missed. The edges' error also passes into the formation energies of charged states, and of those with a shallow or localised carrier.", "At one or more charges, the potentials at the distant atoms, on which the correction for the supercell's size is aligned, disagree among themselves. So that correction is unusually uncertain there, and the values that it's likeliest to spoil aren't given."]}, "run_times": {"this_property": ["Our DFT code, r²SCAN single point (20 atoms, 36 k-points): 11 s on 4 vCPUs (AMD EPYC).", "Our DFT code, HSE06 single point with band energies (20 atoms, 36 k-points, bands at 1 k-point): 84 s on 16 vCPUs (AMD EPYC).", "Our DFT code, r²SCAN single point with band energies (20 atoms, 75 k-points, bands at 4 k-points): 15 s on 4 vCPUs (AMD EPYC).", "Our DFT code, r²SCAN DFPT Γ-point phonons, permittivity and Born charges with their ground state (20 atoms, 60 k-points, further k-points of its own for the field's response): 91 s on 16 vCPUs (AMD EPYC).", "pydefect, finite-size charge corrections, 44 runs: 2 to 3 s each on 4 vCPUs, summing to 1.8 min.", "Our DFT code, r²SCAN single point, 7 runs (80 atoms, 1 k-point): from 23 s to 1.8 min (spin-polarised, charged cell) on 4 vCPUs (Intel Xeon), summing to 8.3 min.", "Its runs, timed or not, include those on the perfect crystal, and any on an element, but not those behind its hull of competing phases."]}}